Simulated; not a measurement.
{"formula": "V0.75La0.25Pd3", "space_group": "Pm-3m", "property": "random alloy", "of": {"alloy": "V1-xLaxPd3", "x": 0.25}, "method": {"name": "r²SCAN on a special quasirandom cell of 64 atoms, at 0 K and without the entropy of mixing", "program": "The DFT code, and icet 4.0 for the arrangement", "known_error": "We have no test on such alloys, and in our tests on eight alloys of two metals, the mixing energy missed the measured or fitted one by 17 meV per atom on average, and by 48 in Cu–Au."}, "notes": ["In our tests on metals, r²SCAN made strong magnets' moments 14% too large on average, and gave moments to many that have no magnetic order, which can also shift a mixing energy.", "The cell holds only 4 La atoms, so it is a rough stand-in for a random alloy.", "The distances are means over each shared site's 12 nearest atoms."], "structure": {"cell": {"a": 3.968}, "sites": [[{"V": 0.75, "La": 0.25}, "1a", 0, 0, 0], ["Pd", "3c", 0, 0.5, 0.5]], "relaxed_in": "r²SCAN", "starting_structure": "one between the relaxed VPd3 and LaPd3, both begun in the structure of VPd3, which is a calculated one from the Materials Project"}, "values": {"mixing_energy_meV_per_atom": 29.0, "interaction_parameter_eV_per_shared_site": 0.619, "formation_energy_eV_per_atom": -0.382, "net_spin_moment_μB_per_atom": null, "mean_sizes_of_spin_moments_in_atomic_spheres_μB": {"V": 1.91}, "density_g_per_cm3": 10.42, "volume_Å3_per_atom": 15.62, "volume_above_vegards_law_percent": 0.8, "mean_nearest_neighbour_distances_Å": {"V–Pd": 2.78, "La–Pd": 2.9}}, "ground_state": {"method": "r²SCAN", "program": "dft", "energy_above_hull_meV_per_atom": 31}, "notes_on_the_results": {"notes": ["The mixing energy takes the end members on the cell's own k-points, and would be 28.5 meV per atom with them on their usual meshes. In our tests on small cells of metals, the k-points left errors of up to 4 meV per atom in the mixing energy.", "The cell's spins were started in the antiferromagnetic order that was found for VPd3. No other start was tried, so a lower state may exist, and a real alloy's spins may be disordered. The mixing energy is taken from each end member's own lowest state, which for LaPd3 has no moments.", "The cell's net moment of 0.06 μB per atom doesn't count as a value, since it depends on how this one arrangement shares the atoms between the two directions of spin.", "The structure is the supercell's average, in VPd3's symmetry, and the atoms lie up to 0.18 Å from its sites. A learned potential took the relaxation's first steps, and DFT finished it.", "The formation energy is relative to bcc V, double hcp La and fcc Pd (ferromagnetic in r²SCAN, unlike the real metal; the moments lower that metal by about 10 meV per Pd atom)."]}, "run_times": {"this_property": ["r²SCAN single point, 8 runs: from 4 s (4 atoms, 686 k-points, light settings) to 16 s (8 atoms, 432 k-points, spin-polarised, light settings) on 4 vCPUs (AMD EPYC), summing to 77 s.", "r²SCAN relaxation (4 atoms, 686 k-points, spin-polarised, 4 steps): 9 s on 4 vCPUs (AMD EPYC).", "r²SCAN relaxation (4 atoms, 3,456 k-points, spin-polarised, 4 steps): 9 s on 16 vCPUs (AMD EPYC).", "r²SCAN single point with band energies (8 atoms, 9×9×9 k-mesh, bands at 72 k-points, spin-polarised): 21 s on 4 vCPUs (AMD EPYC).", "The learned potential PET-MAD, first guess at the structure, which DFT may not use (4 atoms): 11 s on 4 vCPUs (AMD EPYC).", "r²SCAN single point, 6 runs: from 6 s (4 atoms, 686 k-points, light settings) to 35 s (8 atoms, 10×10×10 k-mesh, spin-polarised) on 4 vCPUs (Intel Xeon), summing to 86 s.", "r²SCAN single point (64 atoms, 5×5×5 k-mesh, spin-polarised): 61 min on 16 vCPUs (Intel Xeon).", "r²SCAN relaxation, 2 runs (4 atoms, 4 steps): 11 s (500 k-points) and 20 s (2,916 k-points) on 4 vCPUs (Intel Xeon).", "r²SCAN relaxation (64 atoms, 60 k-points, spin-polarised, 4 steps): 33 min on 16 vCPUs (Intel Xeon).", "r²SCAN single point with band energies (4 atoms, 686 k-points, bands at 118 k-points): 10 s on 4 vCPUs (Intel Xeon).", "The learned potential PET-OMat, relaxations of the shaken end members, with the choice of their supercell (64 atoms): 29 s on 4 vCPUs (AMD EPYC).", "icet and the learned potential PET-OMat, search for a special quasirandom structure, and its relaxation to start DFT from (64 atoms): 34 s on 4 vCPUs (AMD EPYC).", "Together these used 25 vCPU-hours.", "Its runs, timed or not, include those on its pure end members."]}}